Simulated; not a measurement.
{"formula": "ScPt2In7", "space_group": "I4/mmm", "property": "orbital make-up of the electronic states", "method": {"name": "r²SCAN, with Löwdin's projections of the states", "program": "our DFT code", "known_error": "In our tests on 61 crystals, our DFT code and VASP agreed within 0.05 eV on a centre and 1 point on a share nine times in ten, but another choice of orbitals often changes a share by 10 to 60% of itself, and typically moves a centre by 0.1 eV, or by 0.3 for an early metal's d and 0.7 for a metal's p."}, "notes": ["Our DFT code projects the states on free atoms' orbitals, made orthogonal by Löwdin's method, and our own script averages over energy, so counts and shares are approximate.", "A shell's centre is the mean energy of the middle 80% of its filled states, over all its element's atoms, and its marks are the means around their 10% and 90% points. Its count includes its share of the bonds, so a formally empty shell has one too.", "Energies are from the Fermi level, and states are counted down to −12 eV, or −17 for Sc 3d, In 5s and In 5p. A shell may have gaps between its marks, so its centre is a mean and needn't be a level. Weight in a distant band can pull a mark far out, and the centre too.", "Densities of states are of both spins, and are converged to about 5%, except beside narrow peaks and in dips. Those at the Fermi level are averaged over about 0.1 eV, so beside a steep edge they take in its tail.", "The rest of the states lies in shells that aren't named, such as most elements' outer s, or in no orbital, as between the atoms. Most metals' empty p shells aren't projected on, so their neighbours' counts and shares take in part of that weight.", "The d shell of Sc is wide enough to take in part of the neighbours' states, so its weight in the filled states and at the Fermi level can be too high.", "These states are calculated without spin–orbit coupling, which would split In 5p and Pt 5d."], "values": {"filled_shells": {"Sc 3d": {"electrons_per_atom": 1.9, "centre_eV": -1.39, "lower_mark_eV": -4.8, "upper_mark_eV": -0.2}, "Pt 5d": {"electrons_per_atom": 9.1, "centre_eV": -3.47, "lower_mark_eV": -5.0, "upper_mark_eV": -2.1}, "In 5s": {"electrons_per_atom": 1.1, "centre_eV": -5.61, "lower_mark_eV": -8.7, "upper_mark_eV": -1.6}, "In 5p": {"electrons_per_atom": 2.0, "centre_eV": -3.39, "lower_mark_eV": -7.6, "upper_mark_eV": -0.6}}, "states_at_the_fermi_level_per_eV_per_atom": 0.38, "mean_states_per_eV_per_atom_in_ranges_from_the_fermi_level": {"−1.5 to 0 eV": 0.48, "−0.3 to 0 eV": 0.42, "0 to 0.3 eV": 0.38, "0 to 1.5 eV": 0.36}, "shares_at_the_fermi_level_percent": {"In 5p": 52, "Sc 3d": 24, "In 5s": 10, "Pt 5d": 9, "the rest": 5}, "states_at_the_fermi_level_per_eV_per_atom_of_its_element": {"Sc 3d": 0.91, "Pt 5d": 0.17, "In 5s": 0.052, "In 5p": 0.28}}, "structure": {"cell": {"a": 4.43, "c": 22.892}, "sites": [["Sc", "2a", 0, 0, 0], ["Pt", "4e", 0, 0, 0.3208], ["In", "2b", 0, 0, 0.5], ["In", "4d", 0, 0.5, 0.25], ["In", "8g", 0, 0.5, 0.1045]], "relaxed_in": "r²SCAN", "starting_structure": "a calculated one from the Alexandria database"}, "ground_state": {"method": "r²SCAN", "program": "our DFT code", "energy_above_hull_meV_per_atom": 40, "magnetic_order": "none"}, "notes_on_the_results": {"notes": ["Within 1.5 eV of the Fermi level the density of states, per eV and atom and averaged over about 0.1 eV, is highest (0.53) at −0.85 eV. Within 1.5 eV of the Fermi level it is lowest (0.29) at +1.05 eV."]}, "run_times": {"this_property": ["Our DFT code, r²SCAN single point with density of states (10 atoms, 8×8×8 k-mesh, 15×15×15 k-mesh for the density of states): 57 s on 16 vCPUs (Intel Xeon)."]}}